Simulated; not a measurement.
{"formula": "Pu3Br3Cl4", "space_group": "I-43d", "property": "band gap", "method": {"name": "HSE06, without phonons or spin–orbit coupling", "program": "dft"}, "notes": ["HSE06 exaggerates a metal's splitting of the spins, and can make a half-metal of one that really has no such gap, or no moments.", "The calculation keeps the crystal's symmetry, so it could miss a gap that needs orbitals or charges to order, or atoms to pair.", "The remaining notes are on the crystal's structure and ground state.", "A partly filled 5f shell has several states in r²SCAN, and a calculation can end in one that is up to 0.1 eV per atom above the lowest, with another gap and another ranking of the magnetic orders. In our tests, r²SCAN's volumes for metals with moments on plutonium ran from 6% too small to 10% too large. In our tests, r²SCAN put plutonium's dihalides, Pu₂Cl₅ and Pu₂Br₅ 50 to 150 meV per atom below mixtures of the metal and the trihalide. That is doubtful, since a study of the phase diagram of Pu and PuCl₃ found no lower chloride (Los Alamos report LADC-5728).", "The ground state's moments on plutonium are the spins alone, without the orbital moments that spin–orbit coupling brings. The real moments on plutonium, and their order, may be quite different, and in many such metals they vanish.", "DFT can miss strong correlation in the 5f bands of plutonium, so the real states at the Fermi level may be quite different.", "Without a U, r²SCAN+rVV10 can turn an insulating oxide or halide with moments into a metal.", "r²SCAN+rVV10 can give a metal moments that are too large, or that the real one lacks, and can choose the wrong order."], "caution": "Some of these results are doubtful; see the notes after them.", "values": {"band_gap_eV": 0.0, "gap_of_one_spin_eV": 6.38}, "structure": {"cell": {"a": 10.288}, "sites": [["Pu", "12a", 0.375, 0, 0.25], ["Br", "12b", 0.875, 0, 0.25], ["Cl", "16c", 0.1678, 0.1678, 0.1678]], "relaxed_in": "r²SCAN+rVV10", "starting_structure": "a calculated one from the Alexandria database"}, "ground_state": {"method": "r²SCAN+rVV10", "program": "dft", "energy_above_hull_meV_per_atom": 0, "band_gap_eV": 0.0, "band_gap_with_spin_orbit_eV": 0.0, "magnetic_order": "ferromagnetic"}, "notes_on_the_results": {"notes": ["It is a half-metal in HSE06: the minority spin has a gap of 6.38 eV, with the Fermi level about 4.0 eV above the gap's lower edge.", "In r²SCAN+rVV10 it is a half-metal too.", "The remaining notes are on the crystal's structure and ground state.", "A distortion to a lower symmetry shifts atoms by up to 0.02 Å, which is averaged out in the structure that is given."], "on_the_method": {"known_error": "In our tests HSE06 and r²SCAN disagreed on which magnets are half-metals, as on Co₂MnSi and Co₂FeSi, and we have no test of one spin's gap against measurement."}}, "run_times": {"this_property": ["HSE06 single point with band energies (20 atoms, 3×3×3 k-mesh, bands at 6 k-points, spin-polarised): 21 min on 16 vCPUs (Intel Xeon).", "HSE06 single point with band energies (20 atoms, 3×3×3 k-mesh, bands at 6 k-points, spin-polarised): 2.1 h on 32 vCPUs (Intel Xeon).", "PBEsol+U single point, 4 runs (20 atoms, 4 k-points, spin-polarised): 82 s to 5.5 min each on 4 vCPUs (Intel Xeon), summing to 10 min.", "PBEsol+U search for the lowest filling of the orbitals (20 atoms, 4 k-points, spin-polarised, light settings): 13 min on 4 vCPUs (Intel Xeon).", "Together these used 74 vCPU-hours."]}}